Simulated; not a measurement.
{"formula": "Sc(ClO4)2(OH)·H2O", "space_group": "P2_1/c", "property": "band gap", "method": {"name": "HSE06, without phonons or spin–orbit coupling, but for the values that name the coupling", "program": "dft"}, "notes": ["Coordinates of k are in the reciprocal axes of the conventional cell."], "caution": "The crystal's structure or ground state is in some doubt; see the notes after the results.", "structure": {"cell": {"a": 8.76, "b": 7.126, "c": 14.208, "beta": 124.21}, "sites": [["Sc", "4e", 0.217, 0.0291, 0.0837], ["H", "4e", 0.0217, 0.7757, 0.5796], ["H", "4e", 0.2813, 0.5748, 0.4178], ["H", "4e", 0.2979, 0.743, -0.0138], ["Cl", "4e", 0.1285, 0.1284, 0.7175], ["Cl", "4e", 0.5011, 0.0979, 0.6391], ["O", "4e", 0.0126, 0.6513, 0.5487], ["O", "4e", 0.0321, 0.2092, 0.7613], ["O", "4e", 0.0065, 0.0358, 0.6106], ["O", "4e", 0.2237, 0.217, 0.1989], ["O", "4e", 0.2869, 0.6214, 0.4846], ["O", "4e", 0.273, 0.0036, 0.7985], ["O", "4e", 0.3656, 0.5461, 0.1009], ["O", "4e", 0.3634, 0.56, 0.8835], ["O", "4e", 0.4093, 0.224, 0.0835], ["O", "4e", 0.4103, 0.6267, 0.7379]], "relaxed_in": "r²SCAN+rVV10", "starting_structure": "a calculated one from the Materials Project"}, "values": {"band_gap_eV": 6.56, "gap_type": "direct", "valence_top_at": "zone-boundary point k = (0, 0.5, 0)", "conduction_bottom_at": "zone-boundary point k = (0, 0.5, 0)", "least_direct_gap_eV": 6.56, "band_gap_with_spin_orbit_eV": 6.56}, "ground_state": {"method": "r²SCAN+rVV10", "program": "dft", "energy_above_hull_meV_per_atom": 70, "band_gap_eV": 5.05, "magnetic_order": "none"}, "notes_on_the_results": {"notes": ["The valence bands are as high at a point near k = (0.17, 0.44, −0.39), to within 0.01 eV.", "Spin–orbit coupling doesn't change the gap in r²SCAN on this structure, and so is taken not to change HSE06's.", "The remaining notes are on the crystal's structure and ground state.", "The crystal's relaxation moved far from the starting structure."], "on_the_method": {"known_error": "In our tests on 19 crystals other than halides to which it gave over 6 eV, HSE06 missed the measured gap, mostly an edge of absorption, by 0.65 eV on average, and was usually too narrow."}}, "run_times": {"this_property": ["HSE06 single point with band energies (64 atoms, 8 k-points, bands at 7 k-points): 34 s on 32 vCPUs (AMD EPYC).", "r²SCAN single point (64 atoms, 18 k-points): 17 s on 4 vCPUs (AMD EPYC 9R45).", "r²SCAN single point (64 atoms, 60 k-points): 3 s on one H100 GPU.", "r²SCAN single point with band energies (64 atoms, 18 k-points, bands at 61 k-points): 4 s on one H100 GPU.", "r²SCAN single point with band energies (64 atoms, 18 k-points, bands at 36 k-points): 2.1 min on 4 vCPUs (Intel Xeon Platinum 8259CL).", "r²SCAN+SOC single point with band energies (64 atoms, 18 k-points, with a search for the band edges over many further k-points): 51 s on 16 vCPUs (AMD EPYC).", "Together these used 41 vCPU-minutes and 7 s of an H100.", "Of these, the runs added for a study of the band edges with spin–orbit coupling (methods run: r²SCAN, r²SCAN+SOC) used 23 vCPU-minutes and 7 s of an H100.", "A calculation may also rest on runs that weren't added for it."]}}